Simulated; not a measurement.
{"material": "monolayer α-In₂Se₃ (octahedral In down) on Mo(100)", "family": "contacts to monolayer semiconductors", "design": {"channel": "octa-down-In2Se3", "contact": "Mo", "face": "(100)"}, "system": "monolayer α-In₂Se₃ (octahedral In down) on Mo(100)", "channel": "α-In₂Se₃ (octahedral In down)", "contact": "Mo", "contact_structure": "bcc", "contact_face": "(100)", "method": "One unstrained sheet on a slab of the contact, relaxed in r²SCAN+rVV10 by our DFT code, with 0.1 eV of Gaussian smearing, from a structure that the learned potential PET-MAD had chosen and relaxed. The free sheet's HSE06 band edges, with spin–orbit shifts from r²SCAN in VASP, are placed by the electrostatic potential at the sheet's innermost atoms. The values are the cells' weighted mean.", "check_against_measurements": {"summary": "Against published spectra of 18 monolayers on clean conductors (such as those of Bruix et al.), hole barriers were 0.20 eV off (root mean square, and 0.64 at worst), and the change from one channel to another 0.13 eV off, while three monolayer transistors' electron barriers (Xing et al. and Liu et al.) were 0.16 to 0.63 eV under the calculated ones. The change from one contact to another is much less sure: in those spectra it was 0.23 eV off, no better than predicting no change (0.20), and in devices, mostly of thicker flakes that were calculated as one sheet, it was 0.34 eV off against 0.42, a gain that rests on one laboratory's series, with only 5 of 14 large calculated changes measured at half their size or more. One more measured contact gave no result, as its relaxation didn't settle. A later comparison, with one spectrum each of MoSSe, WSSe, PtTe₂, phosphorene, arsenene and PbI₂ (such as that of Sakano et al.), was worse: their hole barriers were 0.38 eV off (0.73 for phosphorene), and a change of channel 0.41 eV, against 0.73 for predicting none. Beyond those, only the dichalcogenides of Mo and W, PtSe₂, InSe and GaSe were compared. The other properties, the metallic compounds and most of the other contacts weren't.", "properties": {"electron barrier": {"bar": "missed, with an error of 0.23 eV in a change of contact in spectra, against 0.20 for predicting no change, though it met the bar in devices and, over all the spectra, for a change of channel", "least_change_taken_as_resolved": "0.45 eV"}, "hole barrier": {"bar": "missed, with an error of 0.23 eV in a change of contact in spectra, against 0.20 for predicting no change, though it met the bar in devices and, over all the spectra, for a change of channel", "least_change_taken_as_resolved": "0.45 eV"}}, "failed": {"a barrier's change between two contacts, against spectra": "an error in a change of 0.23 eV, against a bar of 0.40 and 0.20 for predicting no change, though it beat that against devices"}}, "limits": "This is an ideal, clean and static contact to an undoped sheet, unlike a metal that is evaporated straight onto one. The free sheet's edges are moved rigidly, which leaves out the contact's screening of the gap and the mixing of their states. Barriers read from transistors can be far lower. Only pure Fe, Co and Ni have spin, and no charge density wave is looked for. The sheet can shift one thin slab's work function by up to about 0.3 eV.", "notes": ["its edges are moved with the potential at its middle, so once carriers enter a band that lies on one side, the barriers can be off by about 0.3 eV"], "caution": "Some of these results are doubtful; see the notes after them.", "definitions": "The electron barrier is the sheet's conduction edge less the Fermi level, and the hole barrier the Fermi level less its valence edge. The spacing is between the two facing planes of atoms. The work of separation parts the two without letting either relax.", "free_sheet": {"structure": "α", "lattice_A": [4.028, 4.028], "ionisation_energy_eV": 6.893, "electron_affinity_eV": 5.355}, "values": {"electron_barrier_eV": 0.08, "hole_barrier_eV": 1.458, "work_function_of_slab_underside_eV": 3.939, "vacuum_level_change_on_adding_sheet_eV": 0.947, "rigid_work_of_separation_J_per_m2": 4.935, "spacing_between_outer_planes_A": 1.753}, "cells": [{"contact_thickness": "6 planes", "contact_strains": [0.0047, -0.0272], "area_A2": 154.55, "weight": 0.5, "values": {"electron_barrier_eV": 0.09, "hole_barrier_eV": 1.447, "work_function_of_slab_underside_eV": 3.911, "vacuum_level_change_on_adding_sheet_eV": 0.995, "rigid_work_of_separation_J_per_m2": 4.914, "spacing_between_outer_planes_A": 1.756}, "largest_force_eV_per_A": 0.039, "structure_from_learned_potential": {"cell_A": [[0.0, 6.976, 0.0], [-22.153, -3.488, 0.0], [0.0, 0.0, 31.515]], "symbols": ["Se", "In", "Se", "In", "Se", "Se", "In", "Se", "In", "Se", "Se", "In", "Se", "In", "Se", "Se", "In", "Se", "In", "Se", "Se", "In", "Se", "In", "Se", "Se", "In", "Se", "In", "Se", "Se", "In", "Se", "In", "Se", "Se", "In", "Se", "In", "Se", "Se", "In", "Se", "In", "Se", "Se", "In", "Se", "In", "Se", "Se", "In", "Se", "In", "Se", "Mo", "Mo", "Mo", "Mo", "Mo", "Mo", "Mo", "Mo", "Mo", "Mo", "Mo", "Mo", "Mo", "Mo", "Mo", "Mo", "Mo", "Mo", "Mo", "Mo", "Mo", "Mo", "Mo", "Mo", "Mo", "Mo", "Mo", "Mo", "Mo", "Mo", "Mo", "Mo", "Mo", "Mo", "Mo", "Mo", "Mo", "Mo", "Mo", "Mo", "Mo", "Mo", "Mo", "Mo", "Mo", "Mo", "Mo", "Mo", "Mo", "Mo", "Mo", "Mo", "Mo", "Mo", "Mo", "Mo", "Mo", "Mo", "Mo", "Mo", "Mo", "Mo", "Mo", "Mo", "Mo", "Mo", "Mo", "Mo", "Mo", "Mo", "Mo", "Mo", "Mo", "Mo", "Mo", "Mo", "Mo", "Mo", "Mo", "Mo", "Mo", "Mo", "Mo", "Mo", "Mo", "Mo", "Mo", "Mo", "Mo", "Mo", "Mo", "Mo", "Mo", "Mo", "Mo", "Mo"], "positions_A": [[-41.205, 4.038, 24.237], [-41.154, 6.485, 23.208], [-40.663, 6.555, 20.747], [-38.712, 5.497, 18.778], [-40.924, 3.512, 16.172], [-37.044, 4.235, 24.22], [-37.031, 6.536, 22.911], [-36.493, 6.534, 20.402], [-34.263, 5.478, 18.426], [-37.431, 3.559, 16.886], [-39.012, 7.646, 24.3], [-39.073, 9.962, 23.056], [-38.614, 10.128, 20.542], [-36.59, 8.931, 19.048], [-39.415, 7.388, 16.167], [-32.96, 4.044, 24.515], [-32.82, 6.578, 23.764], [-32.231, 6.126, 21.305], [-31.389, 4.695, 18.917], [-33.962, 3.277, 16.25], [-35.102, 7.702, 24.364], [-34.979, 10.016, 23.093], [-34.612, 10.116, 20.541], [-32.869, 8.181, 19.371], [-35.919, 7.175, 16.853], [-28.872, 4.514, 23.252], [-29.646, 6.736, 21.901], [-28.982, 6.048, 19.207], [-27.65, 4.461, 17.253], [-30.411, 3.108, 16.875], [-30.617, 7.825, 24.344], [-31.03, 10.059, 22.991], [-30.599, 9.439, 20.508], [-29.023, 7.747, 17.119], [-32.399, 7.146, 16.176], [-25.28, 4.182, 22.998], [-25.102, 6.564, 21.926], [-24.772, 6.325, 19.407], [-22.298, 5.45, 18.73], [-24.193, 4.152, 16.259], [-27.256, 7.79, 22.753], [-27.346, 10.123, 21.567], [-26.995, 9.542, 19.048], [-24.418, 8.85, 18.277], [-25.744, 7.206, 16.18], [-21.273, 4.074, 24.051], [-21.049, 6.419, 22.886], [-20.547, 6.572, 20.39], [-18.374, 5.267, 18.982], [-20.776, 4.014, 16.862], [-23.285, 7.648, 23.532], [-23.048, 9.998, 22.376], [-22.485, 9.938, 19.872], [-19.86, 8.782, 18.543], [-22.308, 7.414, 16.813], [-2.765, 5.701, 14.75], [-1.457, 2.928, 14.811], [0.005, 0.08, 14.772], [-5.509, 4.307, 14.662], [-4.067, 1.513, 14.807], [-8.286, 3.097, 14.68], [-6.95, 0.214, 14.734], [-12.392, 4.54, 14.849], [-11.083, 1.709, 14.712], [-9.739, -1.067, 14.842], [-15.178, 3.309, 14.776], [-13.861, 0.362, 14.792], [-18.003, 1.96, 14.689], [-16.653, -0.827, 14.863], [-20.812, 0.624, 14.739], [-19.36, -2.203, 14.832], [-0.731, 4.955, 13.262], [-21.469, -1.408, 13.277], [-20.061, 2.688, 13.267], [-3.462, 3.572, 13.208], [-2.07, 0.805, 13.225], [-6.218, 2.268, 13.259], [-4.827, -0.57, 13.292], [-10.37, 3.839, 13.234], [-9.0, 0.998, 13.278], [-7.614, 5.138, 13.262], [-13.123, 2.46, 13.276], [-11.771, -0.366, 13.229], [-15.943, 1.23, 13.27], [-14.53, -1.64, 13.299], [-18.701, -0.146, 13.229], [-17.293, 4.07, 13.24], [-20.768, 0.654, 11.615], [-19.384, -2.18, 11.615], [-17.999, 1.962, 11.615], [-1.385, 2.834, 11.615], [-22.153, 3.488, 11.615], [-4.154, 1.526, 11.615], [-2.769, 5.668, 11.615], [-8.307, 3.052, 11.615], [-6.923, 0.218, 11.615], [-5.538, 4.36, 11.615], [-11.076, 1.744, 11.615], [-9.692, -1.09, 11.615], [-13.846, 0.436, 11.615], [-12.461, 4.578, 11.615], [-16.615, -0.872, 11.615], [-15.23, 3.27, 11.615], [-18.692, -0.109, 10.082], [-17.307, 4.033, 10.082], [-15.922, 1.199, 10.082], [-21.461, -1.417, 10.082], [-20.076, 2.725, 10.082], [-2.077, 0.763, 10.082], [-0.692, 4.905, 10.082], [-6.231, 2.289, 10.082], [-4.846, -0.545, 10.082], [-3.461, 3.597, 10.082], [-9.0, 0.981, 10.082], [-7.615, 5.123, 10.082], [-11.769, -0.327, 10.082], [-10.384, 3.815, 10.082], [-14.538, -1.635, 10.082], [-13.153, 2.507, 10.082], [-16.615, -0.872, 8.385], [-15.23, 3.27, 8.385], [-13.846, 0.436, 8.385], [-19.384, -2.18, 8.385], [-17.999, 1.962, 8.385], [0.0, 0.0, 8.385], [-20.768, 0.654, 8.385], [-4.154, 1.526, 8.385], [-2.769, 5.668, 8.385], [-1.385, 2.834, 8.385], [-6.923, 0.218, 8.385], [-5.538, 4.36, 8.385], [-9.692, -1.09, 8.385], [-8.307, 3.052, 8.385], [-12.461, 4.578, 8.385], [-11.076, 1.744, 8.385], [-14.538, -1.635, 7.0], [-13.153, 2.507, 7.0], [-11.769, -0.327, 7.0], [-17.307, 4.033, 7.0], [-15.922, 1.199, 7.0], [-20.076, 2.725, 7.0], [-18.692, -0.109, 7.0], [-2.077, 0.763, 7.0], [-0.692, 4.905, 7.0], [-21.461, -1.417, 7.0], [-4.846, -0.545, 7.0], [-3.461, 3.597, 7.0], [-7.615, 5.123, 7.0], [-6.231, 2.289, 7.0], [-10.384, 3.815, 7.0], [-9.0, 0.981, 7.0]]}, "structure_after_dft": {"cell_A": [[0.0, 6.976, 0.0], [-22.153, -3.488, 0.0], [0.0, 0.0, 31.515]], "symbols": ["Se", "In", "Se", "In", "Se", "Se", "In", "Se", "In", "Se", "Se", "In", "Se", "In", "Se", "Se", "In", "Se", "In", "Se", "Se", "In", "Se", "In", "Se", "Se", "In", "Se", "In", "Se", "Se", "In", "Se", "In", "Se", "Se", "In", "Se", "In", "Se", "Se", "In", "Se", "In", "Se", "Se", "In", "Se", "In", "Se", "Se", "In", "Se", "In", "Se", "Mo", "Mo", "Mo", "Mo", "Mo", "Mo", "Mo", "Mo", "Mo", "Mo", "Mo", "Mo", "Mo", "Mo", "Mo", "Mo", "Mo", "Mo", "Mo", "Mo", "Mo", "Mo", "Mo", "Mo", "Mo", "Mo", "Mo", "Mo", "Mo", "Mo", "Mo", "Mo", "Mo", "Mo", "Mo", "Mo", "Mo", "Mo", "Mo", "Mo", "Mo", "Mo", "Mo", "Mo", "Mo", "Mo", "Mo", "Mo", "Mo", "Mo", "Mo", "Mo", "Mo", "Mo", "Mo", "Mo", "Mo", "Mo", "Mo", "Mo", "Mo", "Mo", "Mo", "Mo", "Mo", "Mo", "Mo", "Mo", "Mo", "Mo", "Mo", "Mo", "Mo", "Mo", "Mo", "Mo", "Mo", "Mo", "Mo", "Mo", "Mo", "Mo", "Mo", "Mo", "Mo", "Mo", "Mo", "Mo", "Mo", "Mo", "Mo", "Mo", "Mo", "Mo", "Mo", "Mo"], "positions_A": [[-42.159, 4.698, 24.238], [-41.986, 7.127, 23.154], [-40.667, 6.237, 21.096], [-38.829, 5.186, 18.799], [-40.942, 3.519, 16.223], [-38.002, 5.017, 23.866], [-38.218, 7.29, 22.394], [-36.72, 6.407, 20.323], [-34.362, 5.33, 18.721], [-37.452, 3.528, 16.925], [-39.976, 8.512, 24.085], [-40.083, 10.845, 22.715], [-38.581, 9.806, 20.661], [-36.65, 8.686, 18.801], [-39.385, 7.378, 16.196], [-34.053, 4.747, 23.929], [-33.938, 7.245, 23.056], [-32.546, 6.468, 20.941], [-31.308, 4.992, 18.644], [-33.96, 3.274, 16.237], [-36.14, 8.386, 23.802], [-36.152, 10.71, 22.495], [-34.824, 9.953, 20.316], [-32.83, 8.47, 18.924], [-35.858, 7.044, 16.804], [-29.656, 4.936, 23.337], [-30.314, 7.274, 22.275], [-28.754, 5.929, 19.273], [-27.592, 4.481, 17.215], [-30.386, 3.076, 16.873], [-31.839, 8.46, 24.139], [-31.92, 10.739, 22.742], [-30.853, 9.797, 20.48], [-28.681, 7.919, 17.361], [-32.376, 7.126, 16.255], [-26.116, 4.599, 22.717], [-25.872, 6.981, 21.679], [-24.78, 6.431, 19.408], [-22.259, 5.436, 18.708], [-24.184, 4.178, 16.293], [-27.916, 8.338, 22.612], [-28.287, 10.682, 21.243], [-27.035, 9.544, 19.017], [-24.445, 8.859, 18.22], [-25.748, 7.179, 16.18], [-22.144, 4.645, 23.853], [-21.81, 7.028, 22.722], [-20.539, 6.341, 20.575], [-18.369, 4.924, 19.057], [-20.761, 3.962, 16.879], [-24.093, 8.132, 23.309], [-23.84, 10.49, 22.153], [-22.639, 9.985, 19.928], [-19.931, 8.631, 18.648], [-22.342, 7.437, 16.845], [-2.756, 5.688, 14.74], [-1.452, 2.894, 14.801], [0.015, 0.097, 14.768], [-5.562, 4.256, 14.691], [-4.076, 1.506, 14.792], [-8.271, 3.166, 14.699], [-6.968, 0.199, 14.737], [-12.356, 4.537, 14.833], [-11.083, 1.736, 14.7], [-9.739, -1.112, 14.822], [-15.159, 3.329, 14.747], [-13.894, 0.351, 14.772], [-17.999, 1.953, 14.695], [-16.667, -0.826, 14.846], [-20.836, 0.601, 14.736], [-19.355, -2.194, 14.837], [-0.716, 4.946, 13.276], [-21.466, -1.411, 13.277], [-20.068, 2.698, 13.277], [-3.466, 3.587, 13.267], [-2.07, 0.782, 13.268], [-6.23, 2.259, 13.27], [-4.845, -0.567, 13.309], [-10.36, 3.809, 13.264], [-8.997, 1.0, 13.291], [-7.614, 5.14, 13.261], [-13.135, 2.468, 13.272], [-11.773, -0.344, 13.289], [-15.933, 1.218, 13.274], [-14.528, -1.637, 13.287], [-18.707, -0.125, 13.292], [-17.291, 4.053, 13.301], [-20.768, 0.654, 11.65], [-19.384, -2.18, 11.65], [-17.999, 1.962, 11.65], [-1.385, 2.834, 11.65], [-22.153, 3.488, 11.65], [-4.154, 1.526, 11.65], [-2.769, 5.668, 11.65], [-8.307, 3.052, 11.65], [-6.923, 0.218, 11.65], [-5.538, 4.36, 11.65], [-11.076, 1.744, 11.65], [-9.692, -1.09, 11.65], [-13.846, 0.436, 11.65], [-12.461, 4.578, 11.65], [-16.615, -0.872, 11.65], [-15.23, 3.27, 11.65], [-18.692, -0.109, 10.136], [-17.307, 4.033, 10.136], [-15.922, 1.199, 10.136], [-21.461, -1.417, 10.136], [-20.076, 2.725, 10.136], [-2.077, 0.763, 10.136], [-0.692, 4.905, 10.136], [-6.231, 2.289, 10.136], [-4.846, -0.545, 10.136], [-3.461, 3.597, 10.136], [-9.0, 0.981, 10.136], [-7.615, 5.123, 10.136], [-11.769, -0.327, 10.136], [-10.384, 3.815, 10.136], [-14.538, -1.635, 10.136], [-13.153, 2.507, 10.136], [-16.615, -0.872, 8.471], [-15.23, 3.27, 8.471], [-13.846, 0.436, 8.471], [-19.384, -2.18, 8.471], [-17.999, 1.962, 8.471], [0.0, 0.0, 8.471], [-20.768, 0.654, 8.471], [-4.154, 1.526, 8.471], [-2.769, 5.668, 8.471], [-1.385, 2.834, 8.471], [-6.923, 0.218, 8.471], [-5.538, 4.36, 8.471], [-9.692, -1.09, 8.471], [-8.307, 3.052, 8.471], [-12.461, 4.578, 8.471], [-11.076, 1.744, 8.471], [-14.538, -1.635, 7.082], [-13.153, 2.507, 7.082], [-11.769, -0.327, 7.082], [-17.307, 4.033, 7.082], [-15.922, 1.199, 7.082], [-20.076, 2.725, 7.082], [-18.692, -0.109, 7.082], [-2.077, 0.763, 7.082], [-0.692, 4.905, 7.082], [-21.461, -1.417, 7.082], [-4.846, -0.545, 7.082], [-3.461, 3.597, 7.082], [-7.615, 5.123, 7.082], [-6.231, 2.289, 7.082], [-10.384, 3.815, 7.082], [-9.0, 0.981, 7.082]]}}, {"contact_thickness": "7 planes", "contact_strains": [0.0047, -0.0272], "area_A2": 154.55, "weight": 0.5, "values": {"electron_barrier_eV": 0.069, "hole_barrier_eV": 1.469, "work_function_of_slab_underside_eV": 3.967, "vacuum_level_change_on_adding_sheet_eV": 0.899, "rigid_work_of_separation_J_per_m2": 4.956, "spacing_between_outer_planes_A": 1.751}, "largest_force_eV_per_A": 0.034, "structure_from_learned_potential": {"cell_A": [[0.0, 6.976, 0.0], [-22.153, -3.488, 0.0], [0.0, 0.0, 33.127]], "symbols": ["Se", "In", "Se", "In", "Se", "Se", "In", "Se", "In", "Se", "Se", "In", "Se", "In", "Se", "Se", "In", "Se", "In", "Se", "Se", "In", "Se", "In", "Se", "Se", "In", "Se", "In", "Se", "Se", "In", "Se", "In", "Se", "Se", "In", "Se", "In", "Se", "Se", "In", "Se", "In", "Se", "Se", "In", "Se", "In", "Se", "Se", "In", "Se", "In", "Se", "Mo", "Mo", "Mo", "Mo", "Mo", "Mo", "Mo", "Mo", "Mo", "Mo", "Mo", "Mo", "Mo", "Mo", "Mo", "Mo", "Mo", "Mo", "Mo", "Mo", "Mo", "Mo", "Mo", "Mo", "Mo", "Mo", "Mo", "Mo", "Mo", "Mo", "Mo", "Mo", "Mo", "Mo", "Mo", "Mo", "Mo", "Mo", "Mo", "Mo", "Mo", "Mo", "Mo", "Mo", "Mo", "Mo", "Mo", "Mo", "Mo", "Mo", "Mo", "Mo", "Mo", "Mo", "Mo", "Mo", "Mo", "Mo", "Mo", "Mo", "Mo", "Mo", "Mo", "Mo", "Mo", "Mo", "Mo", "Mo", "Mo", "Mo", "Mo", "Mo", "Mo", "Mo", "Mo", "Mo", "Mo", "Mo", "Mo", "Mo", "Mo", "Mo", "Mo", "Mo", "Mo", "Mo", "Mo", "Mo", "Mo", "Mo", "Mo", "Mo", "Mo", "Mo", "Mo", "Mo", "Mo", "Mo", "Mo", "Mo", "Mo", "Mo", "Mo", "Mo", "Mo", "Mo", "Mo", "Mo", "Mo", "Mo", "Mo", "Mo"], "positions_A": [[-41.189, 4.043, 25.849], [-41.136, 6.492, 24.823], [-40.662, 6.558, 22.354], [-38.712, 5.513, 20.382], [-40.93, 3.514, 17.78], [-37.028, 4.246, 25.816], [-37.017, 6.549, 24.514], [-36.491, 6.55, 22.004], [-34.275, 5.489, 20.031], [-37.431, 3.562, 18.49], [-38.993, 7.66, 25.907], [-39.06, 9.973, 24.659], [-38.602, 10.146, 22.146], [-36.585, 8.943, 20.652], [-39.412, 7.399, 17.763], [-32.953, 4.054, 26.127], [-32.811, 6.59, 25.378], [-32.234, 6.138, 22.914], [-31.403, 4.703, 20.534], [-33.966, 3.27, 17.863], [-35.095, 7.715, 25.974], [-34.963, 10.023, 24.694], [-34.608, 10.125, 22.141], [-32.856, 8.192, 20.971], [-35.922, 7.178, 18.457], [-28.864, 4.539, 24.841], [-29.654, 6.768, 23.493], [-28.996, 6.074, 20.798], [-27.65, 4.485, 18.85], [-30.422, 3.134, 18.474], [-30.608, 7.837, 25.958], [-31.018, 10.074, 24.607], [-30.592, 9.446, 22.122], [-29.03, 7.777, 18.716], [-32.398, 7.142, 17.776], [-25.265, 4.186, 24.621], [-25.091, 6.571, 23.557], [-24.766, 6.33, 21.036], [-22.294, 5.457, 20.332], [-24.197, 4.154, 17.872], [-27.257, 7.799, 24.352], [-27.322, 10.138, 23.177], [-26.98, 9.576, 20.653], [-24.421, 8.845, 19.899], [-25.746, 7.211, 17.795], [-21.258, 4.084, 25.666], [-21.035, 6.426, 24.494], [-20.538, 6.579, 21.994], [-18.36, 5.271, 20.59], [-20.78, 4.014, 18.463], [-23.271, 7.657, 25.153], [-23.031, 10.004, 23.99], [-22.487, 9.948, 21.481], [-19.864, 8.78, 20.151], [-22.32, 7.421, 18.414], [-2.758, 5.705, 16.355], [-1.474, 2.918, 16.43], [-0.002, 0.085, 16.379], [-5.503, 4.314, 16.269], [-4.061, 1.514, 16.417], [-8.281, 3.104, 16.284], [-6.95, 0.223, 16.344], [-12.388, 4.542, 16.463], [-11.09, 1.701, 16.32], [-9.748, -1.058, 16.453], [-15.172, 3.312, 16.38], [-13.859, 0.346, 16.399], [-18.003, 1.96, 16.302], [-16.657, -0.818, 16.478], [-20.82, 0.614, 16.349], [-19.358, -2.201, 16.443], [-0.729, 4.953, 14.853], [-21.468, -1.41, 14.868], [-20.06, 2.685, 14.865], [-3.459, 3.571, 14.794], [-2.071, 0.803, 14.806], [-6.216, 2.271, 14.849], [-4.825, -0.57, 14.881], [-10.372, 3.84, 14.823], [-9.002, 0.998, 14.868], [-7.615, 5.143, 14.852], [-13.122, 2.457, 14.866], [-11.771, -0.367, 14.81], [-15.942, 1.232, 14.862], [-14.532, -1.643, 14.887], [-18.699, -0.146, 14.817], [-17.293, 4.072, 14.827], [-20.768, 0.654, 13.236], [-19.384, -2.18, 13.236], [-17.999, 1.962, 13.236], [-1.385, 2.834, 13.236], [-22.153, 3.488, 13.236], [-4.154, 1.526, 13.236], [-2.769, 5.668, 13.236], [-8.307, 3.052, 13.236], [-6.923, 0.218, 13.236], [-5.538, 4.36, 13.236], [-11.076, 1.744, 13.236], [-9.692, -1.09, 13.236], [-13.846, 0.436, 13.236], [-12.461, 4.578, 13.236], [-16.615, -0.872, 13.236], [-15.23, 3.27, 13.236], [-18.692, -0.109, 11.648], [-17.307, 4.033, 11.648], [-15.922, 1.199, 11.648], [-21.461, -1.417, 11.648], [-20.076, 2.725, 11.648], [-2.077, 0.763, 11.648], [-0.692, 4.905, 11.648], [-6.231, 2.289, 11.648], [-4.846, -0.545, 11.648], [-3.461, 3.597, 11.648], [-9.0, 0.981, 11.648], [-7.615, 5.123, 11.648], [-11.769, -0.327, 11.648], [-10.384, 3.815, 11.648], [-14.538, -1.635, 11.648], [-13.153, 2.507, 11.648], [-16.615, -0.872, 10.069], [-15.23, 3.27, 10.069], [-13.846, 0.436, 10.069], [-19.384, -2.18, 10.069], [-17.999, 1.962, 10.069], [0.0, 0.0, 10.069], [-20.768, 0.654, 10.069], [-4.154, 1.526, 10.069], [-2.769, 5.668, 10.069], [-1.385, 2.834, 10.069], [-6.923, 0.218, 10.069], [-5.538, 4.36, 10.069], [-9.692, -1.09, 10.069], [-8.307, 3.052, 10.069], [-12.461, 4.578, 10.069], [-11.076, 1.744, 10.069], [-14.538, -1.635, 8.394], [-13.153, 2.507, 8.394], [-11.769, -0.327, 8.394], [-17.307, 4.033, 8.394], [-15.922, 1.199, 8.394], [-20.076, 2.725, 8.394], [-18.692, -0.109, 8.394], [-2.077, 0.763, 8.394], [-0.692, 4.905, 8.394], [-21.461, -1.417, 8.394], [-4.846, -0.545, 8.394], [-3.461, 3.597, 8.394], [-7.615, 5.123, 8.394], [-6.231, 2.289, 8.394], [-10.384, 3.815, 8.394], [-9.0, 0.981, 8.394], [-12.461, 4.578, 7.0], [-11.076, 1.744, 7.0], [-9.692, -1.09, 7.0], [-15.23, 3.27, 7.0], [-13.846, 0.436, 7.0], [-17.999, 1.962, 7.0], [-16.615, -0.872, 7.0], [-22.153, 3.488, 7.0], [-20.768, 0.654, 7.0], [-19.384, -2.18, 7.0], [-2.769, 5.668, 7.0], [-1.385, 2.834, 7.0], [-5.538, 4.36, 7.0], [-4.154, 1.526, 7.0], [-8.307, 3.052, 7.0], [-6.923, 0.218, 7.0]]}, "structure_after_dft": {"cell_A": [[0.0, 6.976, 0.0], [-22.153, -3.488, 0.0], [0.0, 0.0, 33.127]], "symbols": ["Se", "In", "Se", "In", "Se", "Se", "In", "Se", "In", "Se", "Se", "In", "Se", "In", "Se", "Se", "In", "Se", "In", "Se", "Se", "In", "Se", "In", "Se", "Se", "In", "Se", "In", "Se", "Se", "In", "Se", "In", "Se", "Se", "In", "Se", "In", "Se", "Se", "In", "Se", "In", "Se", "Se", "In", "Se", "In", "Se", "Se", "In", "Se", "In", "Se", "Mo", "Mo", "Mo", "Mo", "Mo", "Mo", "Mo", "Mo", "Mo", "Mo", "Mo", "Mo", "Mo", "Mo", "Mo", "Mo", "Mo", "Mo", "Mo", "Mo", "Mo", "Mo", "Mo", "Mo", "Mo", "Mo", "Mo", "Mo", "Mo", "Mo", "Mo", "Mo", "Mo", "Mo", "Mo", "Mo", "Mo", "Mo", "Mo", "Mo", "Mo", "Mo", "Mo", "Mo", "Mo", "Mo", "Mo", "Mo", "Mo", "Mo", "Mo", "Mo", "Mo", "Mo", "Mo", "Mo", "Mo", "Mo", "Mo", "Mo", "Mo", "Mo", "Mo", "Mo", "Mo", "Mo", "Mo", "Mo", "Mo", "Mo", "Mo", "Mo", "Mo", "Mo", "Mo", "Mo", "Mo", "Mo", "Mo", "Mo", "Mo", "Mo", "Mo", "Mo", "Mo", "Mo", "Mo", "Mo", "Mo", "Mo", "Mo", "Mo", "Mo", "Mo", "Mo", "Mo", "Mo", "Mo", "Mo", "Mo", "Mo", "Mo", "Mo", "Mo", "Mo", "Mo", "Mo", "Mo", "Mo", "Mo", "Mo", "Mo"], "positions_A": [[-42.132, 4.649, 25.854], [-41.952, 7.077, 24.772], [-40.647, 6.182, 22.711], [-38.821, 5.163, 20.402], [-40.947, 3.522, 17.874], [-37.969, 4.985, 25.465], [-38.188, 7.265, 23.986], [-36.713, 6.408, 21.915], [-34.356, 5.314, 20.321], [-37.428, 3.516, 18.509], [-39.944, 8.479, 25.679], [-40.05, 10.818, 24.314], [-38.592, 9.768, 22.239], [-36.634, 8.684, 20.418], [-39.38, 7.38, 17.84], [-34.008, 4.705, 25.632], [-33.893, 7.201, 24.746], [-32.511, 6.38, 22.643], [-31.302, 4.966, 20.28], [-33.956, 3.29, 17.919], [-36.116, 8.336, 25.441], [-36.073, 10.673, 24.183], [-34.823, 9.959, 21.963], [-32.864, 8.376, 20.609], [-35.865, 7.043, 18.379], [-29.617, 4.895, 24.967], [-30.285, 7.249, 23.933], [-28.748, 5.928, 20.873], [-27.585, 4.477, 18.852], [-30.377, 3.089, 18.472], [-31.799, 8.455, 25.784], [-31.897, 10.732, 24.354], [-30.831, 9.734, 22.108], [-28.698, 7.914, 18.975], [-32.34, 7.101, 17.9], [-26.086, 4.566, 24.304], [-25.85, 6.944, 23.257], [-24.813, 6.423, 20.954], [-22.298, 5.409, 20.307], [-24.178, 4.222, 17.95], [-27.878, 8.292, 24.241], [-28.282, 10.623, 22.874], [-27.057, 9.526, 20.635], [-24.468, 8.862, 19.762], [-25.765, 7.161, 17.71], [-22.113, 4.603, 25.44], [-21.781, 6.993, 24.325], [-20.559, 6.331, 22.142], [-18.395, 4.89, 20.678], [-20.78, 3.952, 18.448], [-24.073, 8.089, 24.897], [-23.816, 10.445, 23.746], [-22.648, 9.952, 21.503], [-19.942, 8.64, 20.258], [-22.33, 7.405, 18.425], [-2.7, 5.713, 16.388], [-1.437, 2.848, 16.401], [-0.023, 0.097, 16.381], [-5.628, 4.236, 16.302], [-4.064, 1.442, 16.427], [-8.258, 3.204, 16.312], [-6.936, 0.197, 16.342], [-12.313, 4.553, 16.451], [-11.103, 1.738, 16.312], [-9.762, -1.114, 16.451], [-15.18, 3.325, 16.349], [-13.853, 0.347, 16.384], [-17.989, 1.946, 16.31], [-16.684, -0.832, 16.463], [-20.811, 0.597, 16.34], [-19.331, -2.184, 16.446], [-0.717, 4.95, 14.84], [-21.459, -1.408, 14.848], [-20.062, 2.695, 14.847], [-3.465, 3.582, 14.858], [-2.071, 0.777, 14.808], [-6.231, 2.254, 14.832], [-4.838, -0.571, 14.876], [-10.367, 3.817, 14.824], [-9.002, 1.006, 14.871], [-7.618, 5.147, 14.827], [-13.128, 2.466, 14.84], [-11.766, -0.346, 14.838], [-15.933, 1.222, 14.844], [-14.526, -1.636, 14.866], [-18.697, -0.124, 14.843], [-17.294, 4.053, 14.858], [-20.768, 0.654, 13.264], [-19.384, -2.18, 13.264], [-17.999, 1.962, 13.264], [-1.385, 2.834, 13.264], [-22.153, 3.488, 13.264], [-4.154, 1.526, 13.264], [-2.769, 5.668, 13.264], [-8.307, 3.052, 13.264], [-6.923, 0.218, 13.264], [-5.538, 4.36, 13.264], [-11.076, 1.744, 13.264], [-9.692, -1.09, 13.264], [-13.846, 0.436, 13.264], [-12.461, 4.578, 13.264], [-16.615, -0.872, 13.264], [-15.23, 3.27, 13.264], [-18.692, -0.109, 11.697], [-17.307, 4.033, 11.697], [-15.922, 1.199, 11.697], [-21.461, -1.417, 11.697], [-20.076, 2.725, 11.697], [-2.077, 0.763, 11.697], [-0.692, 4.905, 11.697], [-6.231, 2.289, 11.697], [-4.846, -0.545, 11.697], [-3.461, 3.597, 11.697], [-9.0, 0.981, 11.697], [-7.615, 5.123, 11.697], [-11.769, -0.327, 11.697], [-10.384, 3.815, 11.697], [-14.538, -1.635, 11.697], [-13.153, 2.507, 11.697], [-16.615, -0.872, 10.106], [-15.23, 3.27, 10.106], [-13.846, 0.436, 10.106], [-19.384, -2.18, 10.106], [-17.999, 1.962, 10.106], [0.0, 0.0, 10.106], [-20.768, 0.654, 10.106], [-4.154, 1.526, 10.106], [-2.769, 5.668, 10.106], [-1.385, 2.834, 10.106], [-6.923, 0.218, 10.106], [-5.538, 4.36, 10.106], [-9.692, -1.09, 10.106], [-8.307, 3.052, 10.106], [-12.461, 4.578, 10.106], [-11.076, 1.744, 10.106], [-14.538, -1.635, 8.491], [-13.153, 2.507, 8.491], [-11.769, -0.327, 8.491], [-17.307, 4.033, 8.491], [-15.922, 1.199, 8.491], [-20.076, 2.725, 8.491], [-18.692, -0.109, 8.491], [-2.077, 0.763, 8.491], [-0.692, 4.905, 8.491], [-21.461, -1.417, 8.491], [-4.846, -0.545, 8.491], [-3.461, 3.597, 8.491], [-7.615, 5.123, 8.491], [-6.231, 2.289, 8.491], [-10.384, 3.815, 8.491], [-9.0, 0.981, 8.491], [-12.461, 4.578, 7.084], [-11.076, 1.744, 7.084], [-9.692, -1.09, 7.084], [-15.23, 3.27, 7.084], [-13.846, 0.436, 7.084], [-17.999, 1.962, 7.084], [-16.615, -0.872, 7.084], [-22.153, 3.488, 7.084], [-20.768, 0.654, 7.084], [-19.384, -2.18, 7.084], [-2.769, 5.668, 7.084], [-1.385, 2.834, 7.084], [-5.538, 4.36, 7.084], [-4.154, 1.526, 7.084], [-8.307, 3.052, 7.084], [-6.923, 0.218, 7.084]]}}], "notes_on_the_results": {"notes": ["in the first cell, the atoms of the sheet's lowest plane differ in height by 0.7 Å, so the barriers are means over unlike places", "in the second cell, the atoms of the sheet's lowest plane differ in height by 0.8 Å, so the barriers are means over unlike places", "the sheet is polar, so its ionisation energy and affinity are those of the side that faces the contact; on the free sheet's far side the vacuum level differs from that side's by −1.36 eV, in r²SCAN", "in the slab's own method the sheet's conduction edge lies at −0.05 eV from the Fermi level, so with 0.1 eV of smearing electrons enter that band and hold the Fermi level there; the electron barrier uses HSE06's edge with its spin–orbit shift, which lies at +0.13 eV from that one", "a bond in the sheet has changed by over 10%, so the barriers only say where the free sheet's edges would lie"]}, "run_times": ["starting structure from the learned potential PET-MAD, 2 runs (151 to 167 atoms): 210 to 257 s each on 16 vCPUs (AMD EPYC).", "r²SCAN+rVV10 relaxation in our DFT code, 4 runs (151 to 167 atoms): 662 to 5,549 s each on 60 vCPUs (AMD EPYC).", "r²SCAN+rVV10 single point in our DFT code, 2 runs (151 to 167 atoms): 335 to 393 s each on 60 vCPUs (AMD EPYC).", "r²SCAN+rVV10 single points on the whole and its two parts in our DFT code, 2 runs (151 to 167 atoms): 450 to 640 s each on 60 vCPUs (AMD EPYC)."]}